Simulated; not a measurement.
{"formula": "Ba5Co5O13Cl", "space_group": "C2/m", "property": "band gap and magnetic moments under pressure", "method": {"name": "r²SCAN+U (U = 2.3 eV on Co), from cells of slightly less and more volume with the shape and atoms relaxed, at 0 K", "program": "dft", "known_error": "In our tests of r²SCAN on nine mostly stiff crystals without moments, the gap's dE/d ln V was on average 1.0 eV from the measured one and its dE/dP 7 meV per GPa, though a soft crystal's error per GPa can be many times that, and those tests say nothing of a magnet's slopes."}, "notes": ["The remaining notes are on the crystal's structure and ground state.", "In our tests on oxides, the gap in r²SCAN with a U missed measured ones by 0.5 eV on average, and was about as often too wide as too narrow.", "r²SCAN+U can choose the wrong magnetic order, or give one to a crystal that really has none.", "With a U, an order of the d orbitals can distort a crystal far more than it really does."], "caution": "Some of these results are doubtful; see the notes after them.", "structure": {"cell": {"a": 9.899, "b": 5.669, "c": 24.381, "beta": 90.15}, "sites": [["Ba", "4i", 0.0012, 0, 0.2431], ["Ba", "4i", 0.3323, 0, 0.4605], ["Ba", "4i", 0.3326, 0, 0.0392], ["Ba", "4i", 0.3335, 0, 0.6282], ["Ba", "4i", 0.3334, 0, 0.8731], ["Co", "2a", 0, 0, 0], ["Co", "2c", 0, 0, 0.5], ["Co", "4i", 0.0015, 0, 0.8975], ["Co", "4i", 0.0015, 0, 0.6022], ["Co", "4i", 0.3329, 0, 0.1755], ["Co", "4i", 0.334, 0, 0.3244], ["Cl", "4i", 0.3341, 0, 0.7496], ["O", "4i", 0.1474, 0, 0.5504], ["O", "4i", 0.1476, 0, 0.95], ["O", "4i", 0.1626, 0, 0.1486], ["O", "4i", 0.1696, 0, 0.3555], ["O", "4i", 0.3263, 0, 0.2525], ["O", "8j", 0.071, 0.2189, 0.0491], ["O", "8j", 0.0705, 0.2186, 0.4509], ["O", "8j", 0.0737, 0.2407, 0.8489], ["O", "8j", 0.0773, 0.2438, 0.6496]], "relaxed_in": "r²SCAN+U (U = 2.3 eV on Co)", "starting_structure": "a measured one from the Crystallography Open Database"}, "values": {"gap_slope_with_pressure_meV_per_GPa": -18.3, "gap_slope_with_log_volume_eV": 2.0, "least_direct_gap_slope_with_log_volume_eV": 1.85, "log_moment_slope_with_log_volume": 1.11, "hydrostatic_bulk_modulus_GPa": 109}, "ground_state": {"method": "r²SCAN+U", "program": "dft", "energy_above_hull_meV_per_atom": 4, "band_gap_eV": 0.31, "magnetic_order": "ferrimagnetic", "kind_of_order_is_decided_in_this_method": false}, "notes_on_the_results": {"notes": ["With 2% less and more volume (steps of 0.02 in ln V), and the shape and atoms relaxed, in the same magnetic order, the pressure changes by +2.28 and −2.09 GPa, which is a bulk modulus of 109 GPa. Each 1% of volume changes a by 0.39%, b by 0.25% and c by 0.37%, and the angles too.", "The r²SCAN+U gap changes by −42 meV when squeezed and by +38 meV when stretched, so dE/d ln V is 2.00 eV and dE/dP is −18.3 meV per GPa.", "The least direct gap changes by −39 meV when squeezed and by +35 meV when stretched, so its dE/d ln V is 1.85 eV and its dE/dP is −16.9 meV per GPa.", "The integral of the spin density's size, which is 0.46 μB per atom, changes by −2.57% when squeezed and by +1.86% when stretched, so d ln m/d ln V is 1.11.", "Its elastic constants didn't settle whether the structure is mechanically stable, and these results are for it with its symmetry kept.", "The remaining notes are on the crystal's structure and ground state.", "The crystal's relaxation began in space group P6_3/mmc with 48 atoms in the primitive cell, and didn't keep that symmetry.", "The magnetic order is undecided, since a search that included doubled cells couldn't be completed, and an order in one may lie lower. Within the cell too, the lowest states are too close to rank with confidence.", "Against the structure on which the magnetic orders were first compared, the lowest one's relaxation shifts atoms by up to 0.17 Å."]}, "run_times": {"this_property": ["r²SCAN+U single point, 9 runs (96 atoms, spin-polarised): from 60 s (6 k-points, light settings) to 19 min (30 k-points) on 16 vCPUs (Intel Xeon), summing to 75 min.", "r²SCAN+U relaxation, 2 runs (96 atoms, 18 k-points, spin-polarised): 19 min (20 steps) and 20 min (10 steps) on 16 vCPUs (Intel Xeon).", "r²SCAN+U search for the lowest filling of the orbitals (96 atoms, 4 k-points, spin-polarised, light settings): 34 min on 16 vCPUs (Intel Xeon).", "r²SCAN+U single point with band energies, 5 runs (96 atoms, 30 k-points, spin-polarised): from 5.6 min (bands at 34 k-points) to 8.3 min (bands at 29 k-points) on 16 vCPUs (Intel Xeon), summing to 35 min.", "r²SCAN+U relaxation in a fixed cell, 6 runs (96 atoms, 30 k-points, spin-polarised): from 15 min (4 steps) to 27 min (8 steps) on 16 vCPUs (Intel Xeon), summing to 2.2 h.", "Together these used 84 vCPU-hours."]}}